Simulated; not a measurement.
{"material": "amorphous Ga₀.₈Mg₀.₂O₁.₀₂N₀.₂₅ on 4H-SiC", "family": "amorphous insulators on GaN and silicon carbide", "design": {"channel": "4H-SiC", "host": "Ga", "guest": "Mg", "share": 0.2, "nitrogen": 0.2}, "what": "one periodic stack of amorphous Ga₀.₈Mg₀.₂O₁.₀₂N₀.₂₅ and 4H-SiC(0001), with two interfaces", "formula": "Ga44Mg11C120H24N16O65Si120", "method": "Quenched from the melt with the learned potential PET-MAD, and partly relaxed in r²SCAN with the channel's inner planes held. The barriers use this stack's line-up, HSE06 edges for the channel, and dielectric-dependent PBE0 edges for the vibrating glass. The channel is two mirrored halves, whose backs are capped with hydrogen and face each other across a gap.", "check_against_measurements": {"summary": "Barriers for holes were compared with 18 photoemission values from three groups, mostly of simple oxides on GaN. A change of insulator within one group's values was 0.63 eV off, against 1.03 eV for predicting no change, but among the metal oxides alone it was hardly better than predicting no change. Barriers for electrons failed the same check (1.6 eV off, no better than no change), and oxynitrides, the interface's own dipole and the other properties are unchecked.", "properties": {"barrier for holes": {"bar": "missed, with an error in a change of 0.63 eV, where 0.5 was allowed and predicting no change gives 1.03", "least_change_taken_as_resolved": "0.65 eV"}}, "failed": {"barrier for electrons": "an error in a change of 1.63 eV, against a bar of 0.50 and 1.60 for predicting no change"}}, "known_limit": "Against 12 measured cases on GaN and SiC, ten of this method's conduction edges were within about 0.8 eV, as often high as low. MgO's was about 3 eV too low, and that of an oxide of Al and Ti 1.5 eV too high. So a change in the barrier for electrons between insulators was no better than predicting none.", "caveats": ["By our own rule, a cell is partly crystallised if its cations' strongest Bragg peak is over half a perfect crystal's. Glassy ones have 0.15 to 0.4 of it, and some lie between.", "The hybrid's gaps of these glasses can miss those of real films by about 2 eV either way. Silica's is 9.9 eV against a measured 8.9 (Afanas'ev and Stesmans, 2000), and MgO's barriers on GaN are 2.3 eV for holes and 0.1 for electrons, against a measured 1.2 and 2.8 (Supardan and colleagues, 2019)."], "quench_ps": 13.8, "partly_crystallised": false, "strongest_bragg_peak_of_the_cations": 0.17, "barriers_ev": {"electrons": -0.51, "holes": 1.355}, "r2scan_gap_at_one_k_point_ev": 2.017, "largest_force_left_ev_angstrom": 0.269, "structure_from_learned_potential": {"lattice_angstrom": [[9.228, 5.328, 0.0], [-9.228, 5.328, 0.0], [0.0, 0.0, 47.84]], "sites_fractional": [["Si", 0.9997, 0.4979, 0.5752], ["Si", 0.16, 0.8317, 0.5713], ["Si", 0.9994, 0.002, 0.5739], ["Si", 0.1659, 0.3347, 0.5728], ["Si", 0.3325, 0.6691, 0.5704], ["Si", 0.3309, 0.1697, 0.5736], ["Si", 0.5025, 0.5033, 0.5724], ["Si", 0.6692, 0.836, 0.5729], ["Si", 0.4952, 0.9977, 0.5714], ["Si", 0.6633, 0.334, 0.5738], ["Si", 0.8321, 0.6666, 0.5737], ["Si", 0.8339, 0.1675, 0.5745], ["C", 0.1638, 0.6659, 0.5592], ["C", 0.3296, 0.0008, 0.5598], ["C", 0.1651, 0.1678, 0.5601], ["C", 0.333, 0.5012, 0.5596], ["C", 0.5009, 0.8346, 0.5591], ["C", 0.4986, 0.3343, 0.5598], ["C", 0.6674, 0.6688, 0.5595], ["C", 0.834, 0.0024, 0.5601], ["C", 0.6649, 0.1666, 0.5608], ["C", 0.8331, 0.4989, 0.5607], ["C", 0.997, 0.8351, 0.5596], ["C", 0.9994, 0.3336, 0.5604], ["Si", 0.1652, 0.6658, 0.52], ["Si", 0.3326, 0.0004, 0.5201], ["Si", 0.1661, 0.1667, 0.5204], ["Si", 0.3331, 0.4998, 0.52], ["Si", 0.5006, 0.8337, 0.5198], ["Si", 0.5, 0.3336, 0.5204], ["Si", 0.6671, 0.667, 0.5203], ["Si", 0.8338, 0.0006, 0.5206], ["Si", 0.6668, 0.167, 0.5207], ["Si", 0.8333, 0.4995, 0.521], ["Si", 0.9991, 0.8337, 0.5203], ["Si", 0.9995, 0.3334, 0.5207], ["C", 0.1667, 0.5, 0.5072], ["C", 0.3333, 0.8333, 0.5072], ["C", 0.1667, 1.0, 0.5072], ["C", 0.3333, 0.3333, 0.5072], ["C", 0.5, 0.6667, 0.5072], ["C", 0.5, 0.1667, 0.5072], ["C", 0.6667, 0.5, 0.5072], ["C", 0.8333, 0.8333, 0.5072], ["C", 0.6667, 1.0, 0.5072], ["C", 0.8333, 0.3333, 0.5072], ["C", 0.0, 0.6667, 0.5072], ["C", 0.0, 0.1667, 0.5072], ["Si", 0.1667, 0.5, 0.4676], ["Si", 0.3333, 0.8333, 0.4676], ["Si", 0.1667, 1.0, 0.4676], ["Si", 0.3333, 0.3333, 0.4676], ["Si", 0.5, 0.6667, 0.4676], ["Si", 0.5, 0.1667, 0.4676], ["Si", 0.6667, 0.5, 0.4676], ["Si", 0.8333, 0.8333, 0.4676], ["Si", 0.6667, 1.0, 0.4676], ["Si", 0.8333, 0.3333, 0.4676], ["Si", 0.0, 0.6667, 0.4676], ["Si", 0.0, 0.1667, 0.4676], ["C", 0.1667, 0.6667, 0.4544], ["C", 0.3333, 0.0, 0.4544], ["C", 0.1667, 0.1667, 0.4544], ["C", 0.3333, 0.5, 0.4544], ["C", 0.5, 0.8333, 0.4544], ["C", 0.5, 0.3333, 0.4544], ["C", 0.6667, 0.6667, 0.4544], ["C", 0.8333, 0.0, 0.4544], ["C", 0.6667, 0.1667, 0.4544], ["C", 0.8333, 0.5, 0.4544], ["C", 0.0, 0.8333, 0.4544], ["C", 0.0, 0.3333, 0.4544], ["Si", 0.1667, 0.6667, 0.4149], ["Si", 0.3333, 0.0, 0.4149], ["Si", 0.1667, 0.1667, 0.4149], ["Si", 0.3333, 0.5, 0.4149], ["Si", 0.5, 0.8333, 0.4149], ["Si", 0.5, 0.3333, 0.4149], ["Si", 0.6667, 0.6667, 0.4149], ["Si", 0.8333, 0.0, 0.4149], ["Si", 0.6667, 0.1667, 0.4149], ["Si", 0.8333, 0.5, 0.4149], ["Si", 0.0, 0.8333, 0.4149], ["Si", 0.0, 0.3333, 0.4149], ["C", 1.0, 0.5, 0.4019], ["C", 0.1667, 0.8333, 0.4019], ["C", 0.0, 0.0, 0.4019], ["C", 0.1667, 0.3333, 0.4019], ["C", 0.3333, 0.6667, 0.4019], ["C", 0.3333, 0.1667, 0.4019], ["C", 0.5, 0.5, 0.4019], ["C", 0.6667, 0.8333, 0.4019], ["C", 0.5, 1.0, 0.4019], ["C", 0.6667, 0.3333, 0.4019], ["C", 0.8333, 0.6667, 0.4019], ["C", 0.8333, 0.1667, 0.4019], ["Si", 1.0, 0.5, 0.3623], ["Si", 0.1667, 0.8333, 0.3623], ["Si", 0.0, 0.0, 0.3623], ["Si", 0.1667, 0.3333, 0.3623], ["Si", 0.3333, 0.6667, 0.3623], ["Si", 0.3333, 0.1667, 0.3623], ["Si", 0.5, 0.5, 0.3623], ["Si", 0.6667, 0.8333, 0.3623], ["Si", 0.5, 1.0, 0.3623], ["Si", 0.6667, 0.3333, 0.3623], ["Si", 0.8333, 0.6667, 0.3623], ["Si", 0.8333, 0.1667, 0.3623], ["C", 0.1667, 0.6667, 0.3491], ["C", 0.3333, 0.0, 0.3491], ["C", 0.1667, 0.1667, 0.3491], ["C", 0.3333, 0.5, 0.3491], ["C", 0.5, 0.8333, 0.3491], ["C", 0.5, 0.3333, 0.3491], ["C", 0.6667, 0.6667, 0.3491], ["C", 0.8333, 0.0, 0.3491], ["C", 0.6667, 0.1667, 0.3491], ["C", 0.8333, 0.5, 0.3491], ["C", 0.0, 0.8333, 0.3491], ["C", 0.0, 0.3333, 0.3491], ["H", 0.1667, 0.6667, 0.3268], ["H", 0.3333, 0.0, 0.3268], ["H", 0.1667, 0.1667, 0.3268], ["H", 0.3333, 0.5, 0.3268], ["H", 0.5, 0.8333, 0.3268], ["H", 0.5, 0.3333, 0.3268], ["H", 0.6667, 0.6667, 0.3268], ["H", 0.8333, 0.0, 0.3268], ["H", 0.6667, 0.1667, 0.3268], ["H", 0.8333, 0.5, 0.3268], ["H", 0.0, 0.8333, 0.3268], ["H", 0.0, 0.3333, 0.3268], ["Si", 0.9967, 0.5013, 0.999], ["Si", 0.1657, 0.8358, 0.0002], ["Si", 0.0029, 0.0037, 0.9973], ["Si", 0.1658, 0.3345, 0.9998], ["Si", 0.3301, 0.6687, 0.001], ["Si", 0.3369, 0.1686, 0.9994], ["Si", 0.501, 0.505, 0.0001], ["Si", 0.6699, 0.8346, 0.9991], ["Si", 0.4981, 0.0018, 0.0008], ["Si", 0.6675, 0.3358, 0.0006], ["Si", 0.8332, 0.6694, 0.0023], ["Si", 0.8325, 0.1654, 0.0003], ["C", 0.1636, 0.6675, 0.013], ["C", 0.3331, 0.0021, 0.0137], ["C", 0.1694, 0.1695, 0.0121], ["C", 0.3322, 0.5013, 0.0129], ["C", 0.5007, 0.8349, 0.0126], ["C", 0.5006, 0.3365, 0.0125], ["C", 0.6655, 0.6685, 0.0138], ["C", 0.8359, 0.0008, 0.0127], ["C", 0.6664, 0.1681, 0.013], ["C", 0.8328, 0.5006, 0.0138], ["C", 0.0009, 0.838, 0.0129], ["C", 0.9994, 0.3348, 0.0123], ["Si", 0.1658, 0.6667, 0.0526], ["Si", 0.3331, 0.0005, 0.0528], ["Si", 0.1669, 0.1668, 0.0521], ["Si", 0.333, 0.4999, 0.0527], ["Si", 0.5003, 0.8338, 0.0525], ["Si", 0.4998, 0.3338, 0.0525], ["Si", 0.6662, 0.6671, 0.0529], ["Si", 0.8343, 0.9999, 0.0522], ["Si", 0.6666, 0.1669, 0.0527], ["Si", 0.8334, 0.4998, 0.053], ["Si", 0.0005, 0.8351, 0.0524], ["Si", 1.0, 0.3336, 0.0523], ["C", 0.1667, 0.5, 0.0657], ["C", 0.3333, 0.8333, 0.0657], ["C", 0.1667, 1.0, 0.0657], ["C", 0.3333, 0.3333, 0.0657], ["C", 0.5, 0.6667, 0.0657], ["C", 0.5, 0.1667, 0.0657], ["C", 0.6667, 0.5, 0.0657], ["C", 0.8333, 0.8333, 0.0657], ["C", 0.6667, 1.0, 0.0657], ["C", 0.8333, 0.3333, 0.0657], ["C", 0.0, 0.6667, 0.0657], ["C", 0.0, 0.1667, 0.0657], ["Si", 0.1667, 0.5, 0.1053], ["Si", 0.3333, 0.8333, 0.1053], ["Si", 0.1667, 1.0, 0.1053], ["Si", 0.3333, 0.3333, 0.1053], ["Si", 0.5, 0.6667, 0.1053], ["Si", 0.5, 0.1667, 0.1053], ["Si", 0.6667, 0.5, 0.1053], ["Si", 0.8333, 0.8333, 0.1053], ["Si", 0.6667, 1.0, 0.1053], ["Si", 0.8333, 0.3333, 0.1053], ["Si", 0.0, 0.6667, 0.1053], ["Si", 0.0, 0.1667, 0.1053], ["C", 0.1667, 0.6667, 0.1184], ["C", 0.3333, 0.0, 0.1184], ["C", 0.1667, 0.1667, 0.1184], ["C", 0.3333, 0.5, 0.1184], ["C", 0.5, 0.8333, 0.1184], ["C", 0.5, 0.3333, 0.1184], ["C", 0.6667, 0.6667, 0.1184], ["C", 0.8333, 0.0, 0.1184], ["C", 0.6667, 0.1667, 0.1184], ["C", 0.8333, 0.5, 0.1184], ["C", 0.0, 0.8333, 0.1184], ["C", 0.0, 0.3333, 0.1184], ["Si", 0.1667, 0.6667, 0.1579], ["Si", 0.3333, 0.0, 0.1579], ["Si", 0.1667, 0.1667, 0.1579], ["Si", 0.3333, 0.5, 0.1579], ["Si", 0.5, 0.8333, 0.1579], ["Si", 0.5, 0.3333, 0.1579], ["Si", 0.6667, 0.6667, 0.1579], ["Si", 0.8333, 0.0, 0.1579], ["Si", 0.6667, 0.1667, 0.1579], ["Si", 0.8333, 0.5, 0.1579], ["Si", 0.0, 0.8333, 0.1579], ["Si", 0.0, 0.3333, 0.1579], ["C", 1.0, 0.5, 0.1709], ["C", 0.1667, 0.8333, 0.1709], ["C", 0.0, 0.0, 0.1709], ["C", 0.1667, 0.3333, 0.1709], ["C", 0.3333, 0.6667, 0.1709], ["C", 0.3333, 0.1667, 0.1709], ["C", 0.5, 0.5, 0.1709], ["C", 0.6667, 0.8333, 0.1709], ["C", 0.5, 1.0, 0.1709], ["C", 0.6667, 0.3333, 0.1709], ["C", 0.8333, 0.6667, 0.1709], ["C", 0.8333, 0.1667, 0.1709], ["Si", 1.0, 0.5, 0.2105], ["Si", 0.1667, 0.8333, 0.2105], ["Si", 0.0, 0.0, 0.2105], ["Si", 0.1667, 0.3333, 0.2105], ["Si", 0.3333, 0.6667, 0.2105], ["Si", 0.3333, 0.1667, 0.2105], ["Si", 0.5, 0.5, 0.2105], ["Si", 0.6667, 0.8333, 0.2105], ["Si", 0.5, 1.0, 0.2105], ["Si", 0.6667, 0.3333, 0.2105], ["Si", 0.8333, 0.6667, 0.2105], ["Si", 0.8333, 0.1667, 0.2105], ["C", 0.1667, 0.6667, 0.2237], ["C", 0.3333, 0.0, 0.2237], ["C", 0.1667, 0.1667, 0.2237], ["C", 0.3333, 0.5, 0.2237], ["C", 0.5, 0.8333, 0.2237], ["C", 0.5, 0.3333, 0.2237], ["C", 0.6667, 0.6667, 0.2237], ["C", 0.8333, 0.0, 0.2237], ["C", 0.6667, 0.1667, 0.2237], ["C", 0.8333, 0.5, 0.2237], ["C", 0.0, 0.8333, 0.2237], ["C", 0.0, 0.3333, 0.2237], ["H", 0.1667, 0.6667, 0.2461], ["H", 0.3333, 0.0, 0.2461], ["H", 0.1667, 0.1667, 0.2461], ["H", 0.3333, 0.5, 0.2461], ["H", 0.5, 0.8333, 0.2461], ["H", 0.5, 0.3333, 0.2461], ["H", 0.6667, 0.6667, 0.2461], ["H", 0.8333, 0.0, 0.2461], ["H", 0.6667, 0.1667, 0.2461], ["H", 0.8333, 0.5, 0.2461], ["H", 0.0, 0.8333, 0.2461], ["H", 0.0, 0.3333, 0.2461], ["O", 0.7695, 0.9368, 0.7169], ["O", 0.0653, 0.5192, 0.7581], ["O", 0.388, 0.5814, 0.758], ["O", 0.5574, 0.1893, 0.6593], ["Mg", 0.7612, 0.3732, 0.7957], ["N", 0.8333, 0.668, 0.609], ["Ga", 0.7667, 0.0917, 0.7361], ["O", 0.4119, 0.5549, 0.824], ["O", 0.1524, 0.3207, 0.7843], ["O", 0.2864, 0.9552, 0.9207], ["O", 0.4277, 0.3406, 0.7659], ["Ga", 0.0626, 0.1714, 0.7589], ["O", 0.3546, 0.5607, 0.6581], ["O", 0.1833, 0.1233, 0.7396], ["O", 0.6356, 0.7377, 0.8742], ["O", 0.0428, 0.8127, 0.7493], ["O", 0.9662, 0.2206, 0.7326], ["Mg", 0.652, 0.9848, 0.9441], ["Mg", 0.6351, 0.1383, 0.6259], ["Ga", 0.3514, 0.6883, 0.8276], ["O", 0.202, 0.0234, 0.6584], ["Ga", 0.9673, 0.3298, 0.6321], ["O", 0.9687, 0.667, 0.6655], ["O", 0.1752, 0.3474, 0.6079], ["O", 0.361, 0.297, 0.6558], ["N", 0.6471, 0.1342, 0.714], ["O", 0.6686, 0.3408, 0.9655], ["N", 0.6593, 0.0033, 0.866], ["O", 0.9593, 0.001, 0.8569], ["Ga", 0.3307, 0.0751, 0.8906], ["Ga", 0.6817, 0.6754, 0.627], ["O", 0.4921, 0.8165, 0.9232], ["Ga", 0.4386, 0.4699, 0.6824], ["O", 0.5766, 0.2937, 0.8134], ["Ga", 0.9857, 0.5625, 0.8257], ["Ga", 0.8966, 0.8645, 0.7355], ["O", 0.6701, 0.2919, 0.7623], ["Ga", 0.3306, 0.5147, 0.9497], ["O", 0.4808, 0.3053, 0.7063], ["O", 0.4965, 0.0048, 0.9663], ["Ga", 0.9679, 0.5207, 0.6898], ["Ga", 0.3165, 0.8301, 0.6217], ["O", 0.6952, 0.0158, 0.7734], ["O", 0.6227, 0.5218, 0.6581], ["Ga", 0.488, 0.2164, 0.7788], ["O", 0.3365, 0.6758, 0.6054], ["Ga", 0.6699, 0.8671, 0.6828], ["N", 0.8312, 0.1655, 0.6105], ["Ga", 0.3475, 0.3205, 0.9105], ["O", 0.3582, 0.4907, 0.9136], ["Ga", 0.527, 0.184, 0.9423], ["O", 0.4972, 0.5192, 0.9654], ["Ga", 0.2299, 0.9731, 0.7438], ["O", 0.9173, 0.3669, 0.8151], ["Mg", 0.7857, 0.6718, 0.6827], ["O", 0.5896, 0.6537, 0.7019], ["Ga", 0.3382, 0.5132, 0.6215], ["Mg", 0.3349, 0.8314, 0.9432], ["O", 0.714, 0.7415, 0.7567], ["O", 0.4705, 0.839, 0.7413], ["O", 0.1735, 0.8442, 0.9663], ["Mg", 0.2179, 0.5224, 0.7337], ["N", 0.4136, 0.0904, 0.8568], ["Ga", 0.7549, 0.1759, 0.8903], ["O", 0.478, 0.982, 0.6062], ["Ga", 0.832, 0.5129, 0.9487], ["O", 0.1679, 0.5966, 0.8154], ["Ga", 0.9604, 0.6153, 0.7547], ["Ga", 0.8449, 0.0131, 0.632], ["O", 0.7122, 0.0318, 0.6586], ["O", 0.3722, 0.7737, 0.8622], ["O", 0.9367, 0.9846, 0.7693], ["Ga", 0.0254, 0.1092, 0.8874], ["Mg", 0.3686, 0.4524, 0.7874], ["O", 0.3508, 0.1636, 0.9645], ["Ga", 0.4855, 0.9723, 0.8465], ["N", 0.0214, 0.0219, 0.9611], ["O", 0.0056, 0.0157, 0.6086], ["N", 0.7336, 0.788, 0.8202], ["O", 0.4814, 0.2634, 0.9114], ["Ga", 0.1208, 0.8631, 0.6819], ["O", 0.0285, 0.173, 0.6522], ["Ga", 0.5253, 0.8194, 0.8871], ["Mg", 0.6619, 0.3337, 0.7248], ["Ga", 0.1762, 0.0061, 0.9446], ["O", 0.1673, 0.3435, 0.9645], ["O", 0.4804, 0.8293, 0.6872], ["N", 0.008, 0.4995, 0.6114], ["Ga", 0.7502, 0.881, 0.7845], ["O", 0.6809, 0.8405, 0.6073], ["Mg", 0.0581, 0.264, 0.6913], ["Ga", 0.9755, 0.6444, 0.6261], ["O", 0.3177, 0.6623, 0.9664], ["Ga", 0.5448, 0.7033, 0.7371], ["O", 0.77, 0.5686, 0.9188], ["O", 0.8519, 0.5264, 0.7194], ["Ga", 0.5753, 0.608, 0.8444], ["N", 0.372, 0.0213, 0.7712], ["O", 0.3277, 0.1794, 0.6077], ["O", 0.4701, 0.8708, 0.812], ["Ga", 0.3036, 0.6789, 0.6767], ["O", 0.8286, 0.1532, 0.9662], ["N", 0.9176, 0.1655, 0.9083], ["Ga", 0.4642, 0.9569, 0.7123], ["O", 0.1584, 0.6048, 0.7026], ["O", 0.5884, 0.4613, 0.8604], ["O", 0.6409, 0.3159, 0.6083], ["Ga", 0.3824, 0.1477, 0.6791], ["Ga", 0.5678, 0.2791, 0.8513], ["O", 0.9806, 0.5011, 0.9648], ["O", 0.9533, 0.8436, 0.7002], ["O", 0.1531, 0.8193, 0.6059], ["Ga", 0.9828, 0.1649, 0.9449], ["Ga", 0.4858, 0.9368, 0.7748], ["O", 0.6392, 0.133, 0.9215], ["Mg", 0.6823, 0.6706, 0.9436], ["O", 0.7685, 0.8222, 0.6556], ["N", 0.9165, 0.3437, 0.6717], ["N", 0.2698, 0.3963, 0.7075], ["Ga", 0.3434, 0.3086, 0.7309], ["O", 0.6761, 0.8318, 0.965], ["O", 0.246, 0.7833, 0.6558], ["N", 0.2958, 0.9711, 0.7057], ["O", 0.7438, 0.3245, 0.8712], ["N", 0.5045, 0.5115, 0.6088], ["Ga", 0.0695, 0.4311, 0.7905], ["Ga", 0.1733, 0.1452, 0.6342], ["Ga", 0.7672, 0.9165, 0.8524], ["Mg", 0.7743, 0.5201, 0.8803], ["O", 0.8236, 0.6607, 0.9686], ["N", 0.1944, 0.135, 0.9037], ["Ga", 0.8546, 0.7101, 0.8164], ["Ga", 0.523, 0.3613, 0.6314], ["O", 0.9115, 0.6454, 0.8493], ["Ga", 0.7224, 0.1905, 0.6782], ["N", 0.8932, 0.5987, 0.793]]}, "structure_after_r2scan": {"lattice_angstrom": [[9.228, 5.328, 0.0], [-9.228, 5.328, 0.0], [0.0, 0.0, 47.84]], "sites_fractional": [["Si", 0.9992, 0.4973, 0.5744], ["Si", 0.1609, 0.8304, 0.5715], ["Si", 1.0, 0.9995, 0.5738], ["Si", 0.1643, 0.3334, 0.573], ["Si", 0.3327, 0.668, 0.5706], ["Si", 0.3303, 0.1678, 0.5733], ["Si", 0.5017, 0.5018, 0.5722], ["Si", 0.6694, 0.8342, 0.5733], ["Si", 0.4945, 0.9956, 0.5717], ["Si", 0.6628, 0.3318, 0.5736], ["Si", 0.832, 0.6648, 0.5735], ["Si", 0.8347, 0.1652, 0.5747], ["C", 0.1645, 0.6653, 0.5592], ["C", 0.3297, 0.9996, 0.5599], ["C", 0.1648, 0.167, 0.5601], ["C", 0.3323, 0.4996, 0.5597], ["C", 0.5012, 0.8332, 0.5593], ["C", 0.4984, 0.3329, 0.5598], ["C", 0.6669, 0.6673, 0.5595], ["C", 0.8342, 0.0004, 0.5603], ["C", 0.6651, 0.1646, 0.5611], ["C", 0.8321, 0.4972, 0.5604], ["C", 0.9977, 0.8331, 0.5596], ["C", 0.9986, 0.332, 0.5603], ["Si", 0.1656, 0.6659, 0.52], ["Si", 0.3324, 0.0001, 0.5202], ["Si", 0.166, 0.1666, 0.5205], ["Si", 0.3329, 0.4996, 0.5201], ["Si", 0.5008, 0.8334, 0.5199], ["Si", 0.5, 0.3334, 0.5203], ["Si", 0.6671, 0.6669, 0.5203], ["Si", 0.8337, 0.0002, 0.5207], ["Si", 0.6668, 0.1665, 0.5208], ["Si", 0.8331, 0.4992, 0.5208], ["Si", 0.9993, 0.8333, 0.5203], ["Si", 0.9994, 0.3329, 0.5207], ["C", 0.1667, 0.5, 0.5072], ["C", 0.3333, 0.8333, 0.5072], ["C", 0.1667, 1.0, 0.5072], ["C", 0.3333, 0.3333, 0.5072], ["C", 0.5, 0.6667, 0.5072], ["C", 0.5, 0.1667, 0.5072], ["C", 0.6667, 0.5, 0.5072], ["C", 0.8333, 0.8333, 0.5072], ["C", 0.6667, 1.0, 0.5072], ["C", 0.8333, 0.3333, 0.5072], ["C", 0.0, 0.6667, 0.5072], ["C", 0.0, 0.1667, 0.5072], ["Si", 0.1667, 0.5, 0.4676], ["Si", 0.3333, 0.8333, 0.4676], ["Si", 0.1667, 1.0, 0.4676], ["Si", 0.3333, 0.3333, 0.4676], ["Si", 0.5, 0.6667, 0.4676], ["Si", 0.5, 0.1667, 0.4676], ["Si", 0.6667, 0.5, 0.4676], ["Si", 0.8333, 0.8333, 0.4676], ["Si", 0.6667, 1.0, 0.4676], ["Si", 0.8333, 0.3333, 0.4676], ["Si", 0.0, 0.6667, 0.4676], ["Si", 0.0, 0.1667, 0.4676], ["C", 0.1667, 0.6667, 0.4544], ["C", 0.3333, 0.0, 0.4544], ["C", 0.1667, 0.1667, 0.4544], ["C", 0.3333, 0.5, 0.4544], ["C", 0.5, 0.8333, 0.4544], ["C", 0.5, 0.3333, 0.4544], ["C", 0.6667, 0.6667, 0.4544], ["C", 0.8333, 0.0, 0.4544], ["C", 0.6667, 0.1667, 0.4544], ["C", 0.8333, 0.5, 0.4544], ["C", 0.0, 0.8333, 0.4544], ["C", 0.0, 0.3333, 0.4544], ["Si", 0.1667, 0.6667, 0.4149], ["Si", 0.3333, 0.0, 0.4149], ["Si", 0.1667, 0.1667, 0.4149], ["Si", 0.3333, 0.5, 0.4149], ["Si", 0.5, 0.8333, 0.4149], ["Si", 0.5, 0.3333, 0.4149], ["Si", 0.6667, 0.6667, 0.4149], ["Si", 0.8333, 0.0, 0.4149], ["Si", 0.6667, 0.1667, 0.4149], ["Si", 0.8333, 0.5, 0.4149], ["Si", 0.0, 0.8333, 0.4149], ["Si", 0.0, 0.3333, 0.4149], ["C", 1.0, 0.5, 0.4019], ["C", 0.1667, 0.8333, 0.4019], ["C", 0.0, 0.0, 0.4019], ["C", 0.1667, 0.3333, 0.4019], ["C", 0.3333, 0.6667, 0.4019], ["C", 0.3333, 0.1667, 0.4019], ["C", 0.5, 0.5, 0.4019], ["C", 0.6667, 0.8333, 0.4019], ["C", 0.5, 1.0, 0.4019], ["C", 0.6667, 0.3333, 0.4019], ["C", 0.8333, 0.6667, 0.4019], ["C", 0.8333, 0.1667, 0.4019], ["Si", 1.0, 0.5, 0.3623], ["Si", 0.1667, 0.8333, 0.3623], ["Si", 0.0, 0.0, 0.3623], ["Si", 0.1667, 0.3333, 0.3623], ["Si", 0.3333, 0.6667, 0.3623], ["Si", 0.3333, 0.1667, 0.3623], ["Si", 0.5, 0.5, 0.3623], ["Si", 0.6667, 0.8333, 0.3623], ["Si", 0.5, 1.0, 0.3623], ["Si", 0.6667, 0.3333, 0.3623], ["Si", 0.8333, 0.6667, 0.3623], ["Si", 0.8333, 0.1667, 0.3623], ["C", 0.1667, 0.6667, 0.3491], ["C", 0.3333, 0.0, 0.3491], ["C", 0.1667, 0.1667, 0.3491], ["C", 0.3333, 0.5, 0.3491], ["C", 0.5, 0.8333, 0.3491], ["C", 0.5, 0.3333, 0.3491], ["C", 0.6667, 0.6667, 0.3491], ["C", 0.8333, 0.0, 0.3491], ["C", 0.6667, 0.1667, 0.3491], ["C", 0.8333, 0.5, 0.3491], ["C", 0.0, 0.8333, 0.3491], ["C", 0.0, 0.3333, 0.3491], ["H", 0.1667, 0.6667, 0.3268], ["H", 0.3333, 0.0, 0.3268], ["H", 0.1667, 0.1667, 0.3268], ["H", 0.3333, 0.5, 0.3268], ["H", 0.5, 0.8333, 0.3268], ["H", 0.5, 0.3333, 0.3268], ["H", 0.6667, 0.6667, 0.3268], ["H", 0.8333, 0.0, 0.3268], ["H", 0.6667, 0.1667, 0.3268], ["H", 0.8333, 0.5, 0.3268], ["H", 0.0, 0.8333, 0.3268], ["H", 0.0, 0.3333, 0.3268], ["Si", 0.9981, 0.4999, 0.9989], ["Si", 0.167, 0.8321, 0.0008], ["Si", 0.0033, 0.0031, 0.9972], ["Si", 0.168, 0.3343, 0.9992], ["Si", 0.3315, 0.6657, 0.9999], ["Si", 0.338, 0.1671, 0.9999], ["Si", 0.5019, 0.5017, 0.001], ["Si", 0.6693, 0.8314, 0.9987], ["Si", 0.4981, 0.0003, 0.0005], ["Si", 0.6682, 0.3345, 0.001], ["Si", 0.833, 0.668, 0.0018], ["Si", 0.834, 0.1639, 0.9997], ["C", 0.1656, 0.6648, 0.0129], ["C", 0.3334, 0.9999, 0.0139], ["C", 0.1699, 0.1686, 0.012], ["C", 0.3331, 0.4999, 0.0129], ["C", 0.5007, 0.8331, 0.0121], ["C", 0.5015, 0.3341, 0.0131], ["C", 0.6666, 0.6671, 0.014], ["C", 0.8354, 0.9988, 0.0124], ["C", 0.6676, 0.1665, 0.0127], ["C", 0.834, 0.5001, 0.0137], ["C", 0.0015, 0.8361, 0.0126], ["C", 0.0007, 0.3334, 0.0119], ["Si", 0.1662, 0.6661, 0.0525], ["Si", 0.3332, 1.0, 0.0529], ["Si", 0.167, 0.1668, 0.052], ["Si", 0.3328, 0.4997, 0.0526], ["Si", 0.5001, 0.8332, 0.0522], ["Si", 0.5, 0.3333, 0.0527], ["Si", 0.6665, 0.6671, 0.0529], ["Si", 0.8341, 0.9993, 0.0521], ["Si", 0.6669, 0.1664, 0.0525], ["Si", 0.8336, 0.4998, 0.0529], ["Si", 0.0003, 0.8347, 0.0523], ["Si", 0.0002, 0.3333, 0.0521], ["C", 0.1667, 0.5, 0.0657], ["C", 0.3333, 0.8333, 0.0657], ["C", 0.1667, 1.0, 0.0657], ["C", 0.3333, 0.3333, 0.0657], ["C", 0.5, 0.6667, 0.0657], ["C", 0.5, 0.1667, 0.0657], ["C", 0.6667, 0.5, 0.0657], ["C", 0.8333, 0.8333, 0.0657], ["C", 0.6667, 1.0, 0.0657], ["C", 0.8333, 0.3333, 0.0657], ["C", 0.0, 0.6667, 0.0657], ["C", 0.0, 0.1667, 0.0657], ["Si", 0.1667, 0.5, 0.1053], ["Si", 0.3333, 0.8333, 0.1053], ["Si", 0.1667, 1.0, 0.1053], ["Si", 0.3333, 0.3333, 0.1053], ["Si", 0.5, 0.6667, 0.1053], ["Si", 0.5, 0.1667, 0.1053], ["Si", 0.6667, 0.5, 0.1053], ["Si", 0.8333, 0.8333, 0.1053], ["Si", 0.6667, 1.0, 0.1053], ["Si", 0.8333, 0.3333, 0.1053], ["Si", 0.0, 0.6667, 0.1053], ["Si", 0.0, 0.1667, 0.1053], ["C", 0.1667, 0.6667, 0.1184], ["C", 0.3333, 0.0, 0.1184], ["C", 0.1667, 0.1667, 0.1184], ["C", 0.3333, 0.5, 0.1184], ["C", 0.5, 0.8333, 0.1184], ["C", 0.5, 0.3333, 0.1184], ["C", 0.6667, 0.6667, 0.1184], ["C", 0.8333, 0.0, 0.1184], ["C", 0.6667, 0.1667, 0.1184], ["C", 0.8333, 0.5, 0.1184], ["C", 0.0, 0.8333, 0.1184], ["C", 0.0, 0.3333, 0.1184], ["Si", 0.1667, 0.6667, 0.1579], ["Si", 0.3333, 0.0, 0.1579], ["Si", 0.1667, 0.1667, 0.1579], ["Si", 0.3333, 0.5, 0.1579], ["Si", 0.5, 0.8333, 0.1579], ["Si", 0.5, 0.3333, 0.1579], ["Si", 0.6667, 0.6667, 0.1579], ["Si", 0.8333, 0.0, 0.1579], ["Si", 0.6667, 0.1667, 0.1579], ["Si", 0.8333, 0.5, 0.1579], ["Si", 0.0, 0.8333, 0.1579], ["Si", 0.0, 0.3333, 0.1579], ["C", 1.0, 0.5, 0.1709], ["C", 0.1667, 0.8333, 0.1709], ["C", 0.0, 0.0, 0.1709], ["C", 0.1667, 0.3333, 0.1709], ["C", 0.3333, 0.6667, 0.1709], ["C", 0.3333, 0.1667, 0.1709], ["C", 0.5, 0.5, 0.1709], ["C", 0.6667, 0.8333, 0.1709], ["C", 0.5, 1.0, 0.1709], ["C", 0.6667, 0.3333, 0.1709], ["C", 0.8333, 0.6667, 0.1709], ["C", 0.8333, 0.1667, 0.1709], ["Si", 1.0, 0.5, 0.2105], ["Si", 0.1667, 0.8333, 0.2105], ["Si", 0.0, 0.0, 0.2105], ["Si", 0.1667, 0.3333, 0.2105], ["Si", 0.3333, 0.6667, 0.2105], ["Si", 0.3333, 0.1667, 0.2105], ["Si", 0.5, 0.5, 0.2105], ["Si", 0.6667, 0.8333, 0.2105], ["Si", 0.5, 1.0, 0.2105], ["Si", 0.6667, 0.3333, 0.2105], ["Si", 0.8333, 0.6667, 0.2105], ["Si", 0.8333, 0.1667, 0.2105], ["C", 0.1667, 0.6667, 0.2237], ["C", 0.3333, 0.0, 0.2237], ["C", 0.1667, 0.1667, 0.2237], ["C", 0.3333, 0.5, 0.2237], ["C", 0.5, 0.8333, 0.2237], ["C", 0.5, 0.3333, 0.2237], ["C", 0.6667, 0.6667, 0.2237], ["C", 0.8333, 0.0, 0.2237], ["C", 0.6667, 0.1667, 0.2237], ["C", 0.8333, 0.5, 0.2237], ["C", 0.0, 0.8333, 0.2237], ["C", 0.0, 0.3333, 0.2237], ["H", 0.1667, 0.6667, 0.2461], ["H", 0.3333, 0.0, 0.2461], ["H", 0.1667, 0.1667, 0.2461], ["H", 0.3333, 0.5, 0.2461], ["H", 0.5, 0.8333, 0.2461], ["H", 0.5, 0.3333, 0.2461], ["H", 0.6667, 0.6667, 0.2461], ["H", 0.8333, 0.0, 0.2461], ["H", 0.6667, 0.1667, 0.2461], ["H", 0.8333, 0.5, 0.2461], ["H", 0.0, 0.8333, 0.2461], ["H", 0.0, 0.3333, 0.2461], ["O", 0.7801, 0.9198, 0.718], ["O", 0.0789, 0.5046, 0.7592], ["O", 0.3982, 0.5674, 0.7586], ["O", 0.5699, 0.1701, 0.6609], ["Mg", 0.7682, 0.3659, 0.797], ["N", 0.8316, 0.6627, 0.6088], ["Ga", 0.7809, 0.0768, 0.7369], ["O", 0.4282, 0.5457, 0.8241], ["O", 0.163, 0.305, 0.7849], ["O", 0.2608, 0.9565, 0.9189], ["O", 0.4391, 0.3283, 0.7659], ["Ga", 0.0754, 0.1558, 0.7593], ["O", 0.3567, 0.5474, 0.6584], ["O", 0.1962, 0.1086, 0.7401], ["O", 0.6507, 0.7295, 0.8755], ["O", 0.0563, 0.7981, 0.7497], ["O", 0.98, 0.2051, 0.7327], ["Mg", 0.6499, 0.9803, 0.945], ["Mg", 0.639, 0.1364, 0.6256], ["Ga", 0.3627, 0.6752, 0.8278], ["O", 0.2183, 0.0056, 0.658], ["Ga", 0.9685, 0.3339, 0.6306], ["O", 0.9718, 0.6511, 0.6655], ["O", 0.1699, 0.3487, 0.6082], ["O", 0.3693, 0.2812, 0.6568], ["N", 0.6633, 0.1217, 0.7148], ["O", 0.6707, 0.34, 0.966], ["N", 0.6684, 0.991, 0.8674], ["O", 0.9724, 0.0037, 0.858], ["Ga", 0.3301, 0.0873, 0.8896], ["Ga", 0.6817, 0.6716, 0.6268], ["O", 0.4891, 0.8248, 0.9226], ["Ga", 0.4466, 0.4598, 0.6822], ["O", 0.5839, 0.3039, 0.8146], ["Ga", 0.9951, 0.547, 0.8263], ["Ga", 0.9076, 0.8477, 0.7361], ["O", 0.678, 0.2728, 0.7643], ["Ga", 0.3415, 0.5085, 0.9488], ["O", 0.4935, 0.2876, 0.7075], ["O", 0.4948, 0.0042, 0.9658], ["Ga", 0.9782, 0.5085, 0.6899], ["Ga", 0.3168, 0.8273, 0.6225], ["O", 0.7081, 0.0011, 0.7742], ["O", 0.6242, 0.512, 0.6577], ["Ga", 0.496, 0.2051, 0.7802], ["O", 0.3365, 0.6734, 0.6058], ["Ga", 0.6818, 0.8547, 0.6836], ["N", 0.8356, 0.162, 0.611], ["Ga", 0.4199, 0.3739, 0.8972], ["O", 0.4294, 0.53, 0.9148], ["Ga", 0.5366, 0.1865, 0.9425], ["O", 0.499, 0.5098, 0.9667], ["Ga", 0.2433, 0.9596, 0.7445], ["O", 0.9227, 0.3515, 0.8155], ["Mg", 0.7937, 0.6613, 0.6817], ["O", 0.598, 0.6412, 0.7025], ["Ga", 0.3366, 0.5102, 0.6214], ["Mg", 0.3304, 0.832, 0.9419], ["O", 0.7242, 0.7256, 0.7577], ["O", 0.4831, 0.8276, 0.7421], ["O", 0.1756, 0.8374, 0.9667], ["Mg", 0.2283, 0.5072, 0.7341], ["N", 0.4213, 0.0742, 0.8576], ["Ga", 0.7638, 0.1683, 0.8908], ["O", 0.4779, 0.9795, 0.6066], ["Ga", 0.8335, 0.5113, 0.9494], ["O", 0.1764, 0.5765, 0.8169], ["Ga", 0.9755, 0.6011, 0.7552], ["Ga", 0.8577, 0.0125, 0.6327], ["O", 0.728, 0.0198, 0.6601], ["O", 0.3821, 0.755, 0.8627], ["O", 0.9483, 0.9692, 0.7699], ["Ga", 0.06, 0.1502, 0.8828], ["Mg", 0.3803, 0.438, 0.788], ["O", 0.351, 0.1581, 0.9653], ["Ga", 0.4932, 0.9562, 0.8485], ["N", 0.0228, 0.0217, 0.9606], ["O", 0.0082, 0.0083, 0.6084], ["N", 0.7469, 0.776, 0.8216], ["O", 0.4837, 0.2542, 0.9121], ["Ga", 0.1343, 0.8495, 0.6826], ["O", 0.0375, 0.1459, 0.6541], ["Ga", 0.5335, 0.8043, 0.8885], ["Mg", 0.6739, 0.317, 0.7264], ["Ga", 0.177, 0.9973, 0.9488], ["O", 0.1721, 0.3434, 0.9635], ["O", 0.492, 0.8188, 0.6874], ["N", 0.0061, 0.4994, 0.6105], ["Ga", 0.7623, 0.8664, 0.7854], ["O", 0.6821, 0.8367, 0.6076], ["Mg", 0.0707, 0.2517, 0.6908], ["Ga", 0.9743, 0.6414, 0.6259], ["O", 0.3208, 0.6561, 0.9651], ["Ga", 0.5558, 0.6897, 0.7379], ["O", 0.7677, 0.556, 0.9187], ["O", 0.8655, 0.5075, 0.7207], ["Ga", 0.5897, 0.603, 0.8452], ["N", 0.3842, 0.0091, 0.7724], ["O", 0.3284, 0.1788, 0.6075], ["O", 0.4813, 0.8588, 0.8128], ["Ga", 0.3138, 0.6701, 0.6775], ["O", 0.8328, 0.1503, 0.9655], ["N", 0.9422, 0.1828, 0.9067], ["Ga", 0.479, 0.9464, 0.7129], ["O", 0.1681, 0.5934, 0.7033], ["O", 0.5721, 0.4431, 0.8656], ["O", 0.6398, 0.312, 0.6083], ["Ga", 0.398, 0.1358, 0.6796], ["Ga", 0.5701, 0.2623, 0.8519], ["O", 0.9835, 0.5009, 0.9647], ["O", 0.9643, 0.8276, 0.7007], ["O", 0.1546, 0.8171, 0.6063], ["Ga", 0.9894, 0.1678, 0.9441], ["Ga", 0.4999, 0.9263, 0.7757], ["O", 0.652, 0.1351, 0.9221], ["Mg", 0.6686, 0.6536, 0.9427], ["O", 0.7762, 0.8086, 0.656], ["N", 0.9299, 0.3342, 0.6708], ["N", 0.2818, 0.3834, 0.7077], ["Ga", 0.3552, 0.2939, 0.7307], ["O", 0.6724, 0.8249, 0.9646], ["O", 0.2508, 0.7699, 0.6566], ["N", 0.3089, 0.9581, 0.7065], ["O", 0.7485, 0.3142, 0.8703], ["N", 0.5026, 0.5085, 0.6088], ["Ga", 0.0776, 0.4125, 0.7915], ["Ga", 0.1794, 0.1244, 0.6356], ["Ga", 0.782, 0.9099, 0.8544], ["Mg", 0.7802, 0.506, 0.8813], ["O", 0.821, 0.6587, 0.9679], ["N", 0.251, 0.212, 0.885], ["Ga", 0.869, 0.7005, 0.8166], ["Ga", 0.5198, 0.3587, 0.6299], ["O", 0.912, 0.6248, 0.8495], ["Ga", 0.7366, 0.1775, 0.6788], ["N", 0.9089, 0.5893, 0.7935]]}, "definitions": "The barrier for holes is the channel's valence edge less the insulator's, and that for electrons is the insulator's conduction edge less the channel's. By our own rule, the glass's valence edge passes over one filled level for every 20 anions, which in oxides usually puts it 0.2 to 0.7 eV under the highest, and with nitrogen can put it further. Its conduction edge passes over up to as many empty levels that are spread over fewer than ten atoms.", "run_times": ["r²SCAN and HSE06 on the channel's crystal (8 atoms): 8 s on 16 vCPUs (Intel Xeon).", "melt, quench and vibrations of the glass with PET-MAD, 6 runs (125 atoms): 1,481 to 2,695 s each on 4 vCPUs (AMD EPYC, Intel Xeon).", "r²SCAN relaxation of the glass in the DFT code, 6 runs (125 atoms): 164 to 1,038 s each on 16 vCPUs (AMD EPYC, Intel Xeon).", "levels of the glass in the DFT code, once with HSE06 and twice with dielectric-dependent PBE0, 6 runs (125 atoms): 477 to 850 s each on 16 vCPUs (AMD EPYC, Intel Xeon).", "melt and quench of the insulator on the channel with PET-MAD, 10 runs (304 atoms): 759 to 2,053 s each on 16 vCPUs (AMD EPYC, Intel Xeon).", "r²SCAN relaxation of the stack in the DFT code, 10 runs (400 atoms): 301 to 910 s each on 16 vCPUs (AMD EPYC, Intel Xeon)."]}